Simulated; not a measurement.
{"formula": "ZnMn2O4", "space_group": "I4_1/amd", "property": "dielectric response", "method": {"name": "r²SCAN+U (U = 1.7 eV on Mn) finite displacements for the vibrations and the Born charges, by forces and Berry phases, and HSE06 perturbation theory for the electronic permittivity, at 0 K, in its magnetic order and averaged over that order's domains", "program": "dft", "known_error": "In our tests of this method on magnetic insulators in which HSE06 gave a value, most of them with a U, the electronic permittivity was typically 5% from the measured one (12 crystals, whose mean errors reached 10%), and the static one typically 7% (15, many measured at room temperature, whose mean errors reached 21%)."}, "notes": ["Perturbation theory here doesn't take r²SCAN with spin, so the electronic permittivity is HSE06's, on the same structure.", "The indices and the reflectance, at normal incidence, hold well below the gap and above the vibrations, and the polarisability is by Clausius and Mossotti's relation. A single permittivity is a mean over directions, and the single index and the reflectance follow from the mean electronic permittivity. The principal indices are listed lowest first, and the birefringence is their spread.", "Tensors have x along a and y in the plane of a and b, and a Born tensor is that of the atom at its site's listed position, with a row for each direction of the field.", "The listed frequencies are harmonic, at Γ and transverse, with each degenerate set given once. Stability away from Γ wasn't calculated.", "The remaining notes are on the crystal's structure and ground state.", "In our tests on oxides, the gap in r²SCAN with a U missed measured ones by 0.5 eV on average, and was about as often too wide as too narrow.", "r²SCAN+U can choose the wrong magnetic order, or give one to a crystal that really has none."], "caution": "Some of these results are doubtful; see the notes after them.", "structure": {"origin_choice": 2, "cell": {"a": 5.721, "c": 9.265}, "sites": [["Zn", "4a", 0, 0.75, 0.125], ["Mn", "8d", 0, 0, 0.5], ["O", "16h", 0, 0.0237, 0.2546]], "relaxed_in": "r²SCAN+U (U = 1.7 eV on Mn)", "starting_structure": "a measured one from the Crystallography Open Database"}, "values": {"static_permittivity": 10.7, "electronic_permittivity": 4.52, "ionic_permittivity": 6.16, "refractive_index": 2.13, "principal_refractive_indices": [1.953, 2.207, 2.207], "birefringence": 0.254, "reflectance_below_the_gap": 0.13, "electronic_polarisability_Å3_per_formula_unit": 9.77, "static_permittivity_tensor": [[10.6, 0, 0], [0, 10.6, 0], [0, 0, 10.9]], "electronic_permittivity_tensor": [[4.87, 0, 0], [0, 4.87, 0], [0, 0, 3.81]], "born_charges_e": [{"site": "Zn", "mean": 2.36, "tensor": [[2.46, 0, 0], [0, 2.46, 0], [0, 0, 2.17]]}, {"site": "Mn", "mean": 2.98, "tensor": [[2.17, 0, 0], [0, 4.4, -0.58], [0, -0.23, 2.36]]}, {"site": "O", "mean": -2.08, "tensor": [[-2.48, 0, 0], [0, -2.03, -0.17], [0, -0.19, -1.72]]}], "infrared_active_frequencies_cm-1": [128, 164, 178, 257, 292, 366, 384, 505, 602, 615], "permittivity_that_each_adds": [0.09, 0.41, 0.02, 0.54, 2.14, 0.07, 0.17, 2.29, 0.04, 0.39], "other_optical_frequencies_cm-1": [169, 170, 213, 222, 279, 300, 318, 363, 374, 389, 390, 459, 478, 479, 530, 582, 625, 659, 670], "highest_polar_longitudinal_frequency_cm-1": 727}, "measured": ["The measured highest Raman-active phonon that isn't an LO mode is 679 cm⁻¹, at room temperature, by Raman scattering, on grains segregated in a Mn-doped ZnO ceramic (Almeida Lage et al., arXiv:2009.14778, 2020).", "A measured frequency includes anharmonicity, which a harmonic one leaves out, and a mode that the measurement doesn't see can lie higher.", "Measured: highest zone-centre phonon 679 cm⁻¹ (tetragonal spinel, ceramic, 300 K, micro-Raman scattering).", "Measured: refractive index 2.1 (hetaerolite, at 589 nm, along c).", "Measured: refractive index 2.14 (hetaerolite, at 589 nm, along c)."], "ground_state": {"method": "r²SCAN+U", "program": "dft", "energy_above_hull_meV_per_atom": 0, "magnetic_order": "antiferromagnetic"}, "notes_on_the_results": {"notes": ["Of the 6.16 that the ions add to the mean permittivity, 2.29 comes from the vibration at 505 cm⁻¹ (kinetic energy 67% O and 33% Mn), 2.14 from that at 292 cm⁻¹ (72% O and 24% Mn) and 0.54 from that at 257 cm⁻¹ (47% Mn, 37% O and 16% Zn). The lowest vibration that adds 0.1 or more is at 164 cm⁻¹ (57% Mn and 34% Zn), and adds 0.41. The polar vibrations' mean frequency, weighted by what each adds and taken over inverse squares, is 316 cm⁻¹. That leaves out those under 164 cm⁻¹, which together add only 0.09.", "The lowest optical vibration's kinetic energy is 71% Mn, 17% O and 12% Zn, and the highest one's 100% O.", "Where the gap without exact exchange is narrow or closed, as it is here, HSE06's electronic permittivity can be far off.", "The structure's symmetry forbids piezoelectricity.", "For comparison, the crystal was relaxed again and calculated wholly in PBEsol, with a U of 3.9 eV on Mn. Its volume there is the same. That gives a mean electronic permittivity of 5.69 and a static one of 11.7, with the lowest vibration at 125 cm⁻¹. That relaxation, and any run in PBEsol with phonons or Berry phases, count in this record's times, but not in its values.", "The remaining notes are on the crystal's structure and ground state.", "In its magnetic order, a distortion strains the crystal by up to 0.4%, which is averaged out in the structure that is given."]}, "run_times": {"this_property": ["r²SCAN+U finite-difference Γ-point phonons with their ground state (14 atoms, 5×5×5 k-mesh, spin-polarised): 6.0 min on 16 vCPUs (AMD EPYC).", "r²SCAN+U single point with Berry-phase polarisation (14 atoms, 5×5×5 k-mesh, spin-polarised): 1.8 min on 4 vCPUs (AMD EPYC).", "r²SCAN+U single point with Berry-phase polarisation, 11 runs (14 atoms, 5×5×5 k-mesh, spin-polarised): 43 to 64 s each on 16 vCPUs (AMD EPYC), summing to 9.9 min.", "HSE06 single point (14 atoms, 3×3×3 k-mesh, spin-polarised): 43 s on 16 vCPUs (AMD EPYC).", "HSE06 DFPT permittivity and Born charges with their ground state (14 atoms, 3×3×3 k-mesh, spin-polarised): 4.3 min on 16 vCPUs (AMD EPYC).", "PBEsol+U single point, 4 runs (14 atoms, spin-polarised): from 6 s (32 k-points, light settings) to 24 s (4×4×4 k-mesh) on 4 vCPUs (AMD EPYC), summing to 47 s.", "PBEsol+U single point (14 atoms, 245 k-points, spin-polarised): 11 s on 16 vCPUs (AMD EPYC).", "PBEsol+U search for the lowest filling of the orbitals, 2 runs (14 atoms, 16 k-points, spin-polarised, light settings): 4 to 6 s each on 4 vCPUs (AMD EPYC).", "PBEsol+U relaxation (14 atoms, 4×4×4 k-mesh, spin-polarised, 5 steps): 18 s on 16 vCPUs (AMD EPYC).", "PBEsol+U single point with band energies, 3 runs (14 atoms, 245 k-points, spin-polarised): from 10 s (bands at 45 k-points) to 18 s (bands at 138 k-points) on 16 vCPUs (AMD EPYC), summing to 42 s.", "PBEsol+U DFPT Γ-point phonons, permittivity and Born charges with their ground state (14 atoms, 144 k-points, 288-point k-mesh for the field's response in a reduced basis, spin-polarised): 9.9 min on 16 vCPUs (AMD EPYC).", "Together these used 8.7 vCPU-hours."]}}